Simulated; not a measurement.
{"formula": "Ba2NiAs2", "space_group": "C2/m", "property": "electric field gradients and quadrupole couplings", "method": {"name": "r²SCAN+rVV10", "program": "our DFT code", "known_error": "In our tests on 74 crystals, 83 quadrupole couplings of various elements lay typically 10% from the measured ones, and within 25% four times in five, though small ones can be far off."}, "notes": ["The gradients are for atoms at rest. Vzz is the tensor's principal value of largest size. A coupling is the size of eQVzz/h, for the isotope's tabulated quadrupole moment Q (Stone, IAEA, INDC(NDS)-0833, 2021). A site's number counts its element's sites in the structure's order.", "The gradient at Ni is less sure than the known error says. In our repeats of gradients over 0.3 × 10²¹ V/m² that passed our other checks, our DFT code's and VASP's sizes differed by over a quarter at 17 of 48 sites of Ni and 12 of 44 of Ir, against 4% of all others."], "caution": "Some of these results are doubtful; see the notes after them.", "values": {"sites": {"Ba1": {"Vzz_1e21_V_per_m2": -11.3, "asymmetry": 0.04, "isotope": "137Ba", "quadrupole_coupling_size_MHz": 64.5, "highest_NQR_line_MHz": 32.3}, "Ba2": {"Vzz_1e21_V_per_m2": -9.7, "asymmetry": 0.53, "isotope": "137Ba", "quadrupole_coupling_size_MHz": 55.3, "highest_NQR_line_MHz": 28.9}, "Ni": {"Vzz_1e21_V_per_m2": 2.02, "asymmetry": 0.09, "isotope": "61Ni", "quadrupole_coupling_size_MHz": 7.9, "highest_NQR_line_MHz": 3.95}, "As1": {"Vzz_1e21_V_per_m2": 22.0, "asymmetry": 0.32, "Vzz_axis": "at 62° to its shortest bond (to Ni)", "isotope": "75As", "quadrupole_coupling_size_MHz": 165, "highest_NQR_line_MHz": 84.0}, "As2": {"Vzz_1e21_V_per_m2": 7.19, "asymmetry": 0.53, "Vzz_axis": "along b", "isotope": "75As", "quadrupole_coupling_size_MHz": 54.1, "highest_NQR_line_MHz": 28.3}}}, "structure": {"cell": {"a": 11.971, "b": 4.167, "c": 11.41, "beta": 107.35}, "sites": [["Ba", "4i", 0.087, 0, 0.4022], ["Ba", "4i", 0.3075, 0, 0.8662], ["Ni", "4i", 0.4282, 0, 0.1795], ["As", "4i", 0.0401, 0, 0.9018], ["As", "4i", 0.3523, 0, 0.3441]], "relaxed_in": "r²SCAN+rVV10", "starting_structure": "a calculated one from the Alexandria database"}, "ground_state": {"method": "r²SCAN+rVV10", "program": "our DFT code", "energy_above_hull_meV_per_atom": 85, "magnetic_order": "none"}, "notes_on_the_results": {"notes": ["By Löwdin's projections, As1's p orbital along the axis of Vzz holds 1.03 electrons, and the two across it 1.36 each on average; As2's p orbital along the axis of Vzz holds 1.24 electrons, and the two across it 1.34 each on average. These counts move charge from anions to cations, so they compare only between sites with like neighbours, and to about 0.03 electron. In our tests such counts followed large changes of a gradient, but not always those of about 10%.", "At Ba1, Ba2 and Ni, a coarser mesh of k-points may change the gradient by up to a quarter, or by 0.04 × 10²¹ V/m² where it is small."]}, "run_times": {"this_property": ["Our DFT code, r²SCAN+rVV10 single point with electric field gradients, 2 runs (10 atoms): 34 s (675 k-points) and 42 s (1,440 k-points) on 16 vCPUs (AMD EPYC).", "Our DFT code, r²SCAN+rVV10 single point (10 atoms, 400 k-points, spin-polarised): 2.7 min on 16 vCPUs (AMD EPYC).", "Together these used 64 vCPU-minutes."]}}